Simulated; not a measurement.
{"formula": "CdRh2O4", "space_group": "Fd-3m", "property": "lattice thermal conductivity", "of": {"temperature_K": 300}, "method": {"name": "the phonons' Boltzmann equation with three-phonon, four-phonon and isotope scattering, and wave-like tunnelling between branches, on forces from r²SCAN", "program": "The DFT code, phono3py 4.13 and FourPhonon 1.3, with our own scripts for the force constants", "known_error": "In our test of r²SCAN near 300 K on 44 crystals that are bonded in three dimensions, it lay typically 13% above single crystals' measured values and 50% above polycrystals', and one in ten was off by a factor of 2."}, "notes": ["The conductivity is a mean over directions, for the perfect lattice as it is at 0 K, whether or not that survives to this temperature.", "The force constants were fitted to the forces in 44 randomly displaced supercells, with Born charges found by perturbation theory with r²SCAN.", "The strongest bonds set the cubic forces' share, which says little of a loosely held atom.", "The carriers' medians are weighted by the heat that each mode carries, and that of the free path needn't be the product of the other two. These medians follow whichever modes still carry the heat, so more scattering can raise them.", "Branches are counted from the lowest at each wavevector.", "The phonons' mesh has 729 wavevectors, and a listed mode's share of the heat is that of all its equivalent wavevectors together. The modes nearest Γ also stand for the longer waves that the mesh misses, so their shares, and those of the lowest frequencies, depend on the mesh.", "Tunnelling between branches is in the conductivity, and is left out of the shares of the heat and of the medians.", "The crystal is taken as perfectly ordered, and any mixing of its elements on one kind of site, as in a solid solution, would usually lower the conductivity, and greatly if their masses differ widely.", "Wavevectors q are in the reciprocal axes of the conventional cell.", "The remaining notes are on the crystal's structure and ground state.", "The gap of an oxide of Zn, Cd, In or tetravalent Sn in r²SCAN is often half the real one."], "structure": {"origin_choice": 2, "cell": {"a": 8.795}, "sites": [["Cd", "8a", 0.125, 0.125, 0.125], ["Rh", "16d", 0.5, 0.5, 0.5], ["O", "32e", 0.2679, 0.2679, 0.2679]], "relaxed_in": "r²SCAN", "starting_structure": "a measured one from the Crystallography Open Database"}, "values": {"conductivity_W_per_m_K": 25, "isotopically_pure_conductivity_W_per_m_K": 26, "conductivity_in_100_nm_grains_W_per_m_K": 12, "frequency_below_which_heat_is_carried_in_100_nm_grains_cm-1": {"50%": 125, "90%": 264}, "percent_of_heat_by_the_lowest_three_branches_in_100_nm_grains": 47, "lattice_thermal_diffusivity_mm2_per_s": 9.9, "isochoric_heat_capacity_MJ_per_m3_K": 2.56, "heat_carriers": {"median_free_path_nm": 120, "median_speed_km_per_s": 2.8, "median_lifetime_ps": 39, "percent_of_heat_capacity_that_carries_half_the_heat": 1.3}, "frequency_below_which_heat_is_carried_cm-1": {"50%": 62, "90%": 233}, "percent_of_heat_by_frequency_cm-1": {"0 to 50": 39, "50 to 100": 32, "100 to 150": 3, "150 to 200": 11, "200 to 250": 8, "250 to 300": 4, "over 300": 3}, "percent_of_heat_by_branch": {"1": 23, "2": 30, "3": 18, "4": 1, "5": 1, "6": 1, "7 to 42": 28}, "modes_that_carry_the_most_heat": [{"branch": 3, "at": "q = (1/9, 1/9, 1/9)", "equivalent_wavevectors": 8, "frequency_cm-1": 43, "speed_km_per_s": 5.8, "lifetime_ps": 100, "percent_of_heat": 7.0}, {"branch": 2, "at": "q = (1/3, 1/9, 1/9)", "equivalent_wavevectors": 24, "frequency_cm-1": 38, "speed_km_per_s": 2.8, "lifetime_ps": 120, "percent_of_heat": 3.9}, {"branch": 2, "at": "q = (2/9, 2/9, 0)", "equivalent_wavevectors": 12, "frequency_cm-1": 34, "speed_km_per_s": 2.9, "lifetime_ps": 190, "percent_of_heat": 3.4}, {"branch": 2, "at": "q = (2/9, 0, 0)", "equivalent_wavevectors": 6, "frequency_cm-1": 24, "speed_km_per_s": 2.9, "lifetime_ps": 300, "percent_of_heat": 3.4}, {"branch": 1, "at": "q = (2/9, 0, 0)", "equivalent_wavevectors": 6, "frequency_cm-1": 24, "speed_km_per_s": 2.9, "lifetime_ps": 300, "percent_of_heat": 3.4}, {"branch": 1, "at": "q = (1/9, 1/9, 1/9)", "equivalent_wavevectors": 8, "frequency_cm-1": 17, "speed_km_per_s": 2.4, "lifetime_ps": 300, "percent_of_heat": 3.3}, {"branch": 2, "at": "q = (1/9, 1/9, 1/9)", "equivalent_wavevectors": 8, "frequency_cm-1": 17, "speed_km_per_s": 2.4, "lifetime_ps": 300, "percent_of_heat": 3.3}, {"branch": 1, "at": "q = (1/3, 1/9, 1/9)", "equivalent_wavevectors": 24, "frequency_cm-1": 36, "speed_km_per_s": 2.9, "lifetime_ps": 86, "percent_of_heat": 3.1}], "heat_capacity_weighted_anharmonic_linewidth_percent_of_frequency": 0.5, "cubic_forces_at_classical_thermal_displacements_percent_of_harmonic": 14, "four_phonon_percent_of_heat_carrying_phonons_scattering": 4, "tunnelling_percent_of_conductivity": 2}, "ground_state": {"method": "r²SCAN", "program": "dft", "energy_above_hull_meV_per_atom": 0, "magnetic_order": "none"}, "notes_on_the_results": {"notes": ["The conductivity would be 4% higher without four-phonon scattering, and unchanged in the relaxation-time approximation.", "Our own correction for the longest sound waves, which phono3py's mesh samples poorly, gives 12% of the conductivity.", "The grains' walls are taken to scatter every phonon. The conductivity in grains includes 0.38 W/(m K) of tunnelling, which was calculated again with the walls' scattering added to the modes' widths.", "By the fitted force constants, the lowest optical mode at Γ is 122 cm⁻¹, with 97% of its kinetic energy on Cd; and the lowest mode of the waves that double the cell, at L, is 71 cm⁻¹, moving the atoms mostly across the wavevector, with 49% of its kinetic energy on Rh, 35% on Cd and 16% on O. A mode can be low because its atoms are heavy, so these shares needn't show which atom is held most loosely.", "A separate calculation of its harmonic spectrum, by frozen waves, found no imaginary mode at its own wavevectors."]}, "run_times": {"this_property": ["Drawing of randomly displaced supercells: 1 s on 4 vCPUs (Intel Xeon).", "r²SCAN single point, 40 runs: from 13 s (70 atoms, 6 k-points) to 45 s (70 atoms, 3×3×3 k-mesh) on 16 vCPUs, summing to 12 min.", "r²SCAN single point, 8 runs (42 atoms, 12 k-points): 27 to 35 s each on 4 vCPUs (AMD EPYC), summing to 4.1 min.", "r²SCAN DFPT permittivity and Born charges with their ground state (14 atoms, 5×5×5 k-mesh, further k-points of its own for the field's response): 31 s on 16 vCPUs (AMD EPYC).", "phono3py and FourPhonon, phonon Boltzmann transport with three-phonon scattering and randomly sampled four-phonon processes, after a fit of force constants to given forces (14 atoms, 729 three-phonon q-points): 78 s on 16 vCPUs (Intel Xeon).", "Together these used 4.0 vCPU-hours."]}}